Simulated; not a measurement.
{"material": "amorphous SiO₂/largely crystalline HfO₂ with an oxide layer of 75% Mo and 25% Gd", "family": "dipole layers between amorphous silica and largely crystalline hafnia", "design": {"dopant": "Mo", "codopant": "Gd", "share": 25}, "added_cations_1e14_per_cm2": {"Gd": 1.81, "Mo": 5.44}, "method": "Learned potentials made this structure. NEP89 quenched the two films, and PET-MAD relaxed them, and then, with every mass set to 25 u, melted the middle of the stack at 5000 K, held it at 3200 K for 4.5 ps, cooled it to 1400 K in 9 ps and then to 100 K, and relaxed it. r²SCAN in VASP at 420 eV (PAW, Γ point, dipole correction) then relaxed it for up to 12 steps, towards 0.12 eV/Å. Atoms tagged 0 stayed where the potentials put them, and those tagged 2 moved as one body. A threshold shift is the vacuum step of a blank, which is the same stack with a layer of HfO₂, less this stack's. The learned potential is poor for open 4f shells, so it melted Y in place of Gd, and only the DFT relaxation tells the two apart. There Gd is trivalent, with its 4f electrons held in the core, so their levels are left out of the gap. Our DFT code has no PAW file of Eu, Gd or Yb with 4f in the core, so VASP calculated these cells. The undoped ones are our DFT code's.", "check_against_measurements": "This method missed its check: for six elements, differences between mean shifts were 0.32 V off, where 0.25 was allowed and predicting no change gives 0.44. That supports a large change's direction, and not its size. The other quantities are unchecked. Measured with Gd alone, in other stacks: about −0.35 V from a cap of unknown dose, though +0.11 V without the gate's silicon overlayer (Caraveo-Frescas et al., Applied Physics Letters, 2012). No measured shift was compared for Mo.", "limits": "There is no silicon channel, gate metal or fixed charge, and the layer was put at the interface by hand. The potentials have no explicit long-range electrostatics. PET-MAD's energies favour large dipoles more than r²SCAN's do, so it probably exaggerates differences between layers. The slab's free faces can set its gap. The melt's height is fixed by an assumed volume for each oxide, which the added thickness mostly repeats.", "note": "This is one small glass. Its step scatters from glass to glass by 0.6 to 1.2 V, depending on the layer, so only the mean of many is a prediction. A state's shares are of its weight inside VASP's PAW spheres, and another division would give other shares.", "zero_of_the_shifts": "The blank only adds HfO₂ to HfO₂, which should shift nothing, yet its vacuum step lies 0.26 ± 0.05 V from that of the stack with no layer, for an unknown cause. So the zero of these shifts is unsure by about that much, and those from the blank were mostly more negative than the measured ones.", "threshold_shift_of_all_cells_V": {"mean": -0.372, "standard_error": 0.076, "cells": 127, "mean_from_the_stack_with_no_layer": -0.111}, "r2SCAN": {"vacuum_step_hafnia_less_silica_eV": -0.496, "slab_gap_eV": 1.835, "highest_filled_state_shares": {"O": 0.89, "Si": 0.0, "Hf": 0.09, "Mo": 0.01, "Gd": 0.01}, "lowest_empty_state_shares": {"O": 0.25, "Si": 0.01, "Hf": 0.01, "Mo": 0.73, "Gd": 0.0}, "threshold_shift_V": -0.649, "largest_force_left_eV_per_angstrom": 0.237, "dopants": {"Gd": {"effective_coordination_number": 6.28, "oxygen_bond_angstrom": 2.314, "share_of_its_oxygens_on_Si": 0.0, "share_of_its_oxygens_on_Hf": 1.0}, "Mo": {"effective_coordination_number": 3.96, "oxygen_bond_angstrom": 1.786, "share_of_its_oxygens_on_Si": 0.38, "share_of_its_oxygens_on_Hf": 0.21}}, "Si_O_Si_bridges": 42, "oxygens_on_one_Si": 12, "O_O_bonds": 0}, "structure_from_the_learned_potentials": {"cell_angstrom": [10.5, 10.5, 30.0], "elements": "O O O O O O O O O Si O O Si Si O Si Si Si O O O O O O O Si O O O O O Si O O O O O O O O O O Si Si Si O Si O O O Si O O O Si Si O O Si Si Si O Si O Si Si O O Si O Si Si O Hf O O Hf Hf Hf O O Hf Hf O O O O Hf O O O O Hf Hf Hf Hf Hf O O O O Hf Hf O O O Hf O Hf O O O Hf Hf O O Hf O O Hf O Hf O O O Hf Hf O O O O O O Hf O O O O O O O O O O O O O O Mo Mo Mo O O O O Mo O O Gd O O O Mo O Mo O O O Gd O O O O", "tags": "01101110110101000101001000100111001000011100110111111101000100000100111121112212122111121122111111222112222212221121222222121221111122122212111111111111111111111111111111111", "positions_angstrom": [[2.528, 2.356, 7.561], [2.603, 7.937, 10.806], [9.452, 0.392, 10.29], [9.384, 2.866, 5.288], [4.968, 2.013, 10.515], [1.459, 3.483, 12.154], [2.75, 1.193, 11.647], [5.701, 1.542, 7.946], [4.831, 1.665, 13.203], [2.407, 8.576, 9.328], [9.777, 0.232, 5.558], [3.204, 5.539, 11.924], [1.121, 2.605, 8.335], [8.224, 1.326, 10.809], [4.651, 5.591, 5.018], [5.046, 5.304, 8.172], [5.757, 1.38, 6.333], [10.006, 9.572, 9.522], [10.267, 6.33, 7.373], [7.247, 0.268, 11.547], [6.161, 8.542, 7.676], [0.676, 4.146, 8.178], [1.278, 5.85, 13.876], [8.3, 8.687, 6.006], [2.06, 7.514, 8.159], [2.782, 2.344, 5.942], [1.732, 8.079, 15.876], [6.246, 7.569, 5.233], [6.214, 5.723, 7.141], [9.481, 8.162, 10.198], [1.153, 9.61, 9.479], [9.583, 6.62, 10.736], [2.756, 3.814, 5.254], [6.211, 10.37, 5.859], [7.446, 2.118, 9.626], [10.495, 1.789, 7.493], [9.468, 9.701, 8.012], [2.093, 6.323, 5.849], [4.251, 1.66, 5.72], [3.901, 9.114, 8.962], [1.082, 2.184, 9.918], [6.261, 8.598, 10.208], [6.706, 8.83, 6.179], [8.045, 3.649, 5.874], [0.107, 1.258, 14.216], [5.683, 7.823, 15.239], [3.29, 5.213, 5.837], [6.594, 8.507, 12.793], [0.348, 1.237, 12.575], [4.853, 6.642, 9.082], [4.354, 1.157, 11.73], [5.579, 4.019, 9.013], [4.761, 10.096, 11.655], [0.534, 6.424, 11.413], [1.117, 7.121, 6.888], [4.868, 0.7, 14.512], [1.428, 1.684, 5.293], [7.371, 4.934, 5.046], [9.78, 4.975, 8.14], [1.358, 1.967, 11.507], [6.162, 5.963, 5.535], [6.855, 2.518, 5.898], [9.676, 9.382, 6.441], [8.59, 4.231, 7.314], [10.389, 1.69, 5.862], [5.284, 8.218, 8.977], [3.717, 4.89, 7.367], [0.492, 8.458, 6.196], [6.255, 9.474, 11.559], [9.319, 5.48, 9.588], [5.898, 2.448, 9.262], [6.69, 8.751, 14.396], [3.56, 9.099, 24.982], [5.305, 6.88, 20.834], [1.618, 3.244, 19.092], [3.111, 3.912, 14.478], [1.811, 2.698, 24.552], [1.811, 7.948, 24.549], [10.487, 4.247, 19.666], [7.062, 6.658, 24.918], [3.831, 2.836, 20.67], [3.56, 5.284, 23.451], [5.311, 7.947, 24.55], [6.963, 2.832, 20.964], [8.803, 3.135, 19.199], [7.073, 5.537, 21.344], [8.184, 8.712, 14.975], [0.064, 0.034, 23.451], [3.161, 7.731, 13.536], [1.193, 0.215, 14.897], [0.058, 3.849, 24.975], [5.31, 9.414, 23.162], [5.264, 8.066, 17.17], [5.311, 1.569, 20.89], [7.088, 9.502, 19.593], [10.413, 9.642, 19.349], [8.521, 10.144, 16.317], [5.399, 8.197, 19.225], [0.062, 6.66, 24.918], [3.562, 1.409, 24.924], [1.811, 4.163, 23.16], [7.181, 4.372, 19.684], [3.602, 9.665, 19.428], [8.813, 9.418, 23.158], [1.813, 1.436, 22.97], [8.814, 6.689, 22.964], [8.811, 2.696, 24.545], [0.062, 9.101, 24.976], [8.791, 1.685, 20.801], [7.058, 3.847, 24.971], [5.308, 1.435, 22.964], [7.062, 1.408, 24.915], [8.843, 7.025, 20.845], [1.77, 6.972, 20.887], [5.311, 6.686, 22.966], [7.026, 8.053, 21.102], [5.309, 2.697, 24.545], [8.81, 4.166, 23.157], [8.816, 1.438, 22.962], [0.06, 5.283, 23.45], [1.813, 6.685, 22.966], [7.061, 0.031, 23.449], [10.409, 0.315, 21.177], [3.561, 3.85, 24.977], [10.424, 2.922, 21.129], [7.06, 5.283, 23.449], [3.561, 0.032, 23.455], [6.905, 9.272, 17.427], [0.142, 8.139, 20.932], [3.552, 5.598, 21.258], [3.445, 8.098, 20.735], [1.832, 0.086, 19.279], [1.814, 9.412, 23.158], [8.812, 7.95, 24.546], [5.523, 5.551, 19.302], [3.561, 6.658, 24.921], [0.061, 1.408, 24.921], [5.308, 4.164, 23.155], [10.085, 9.747, 17.321], [7.061, 9.099, 24.975], [5.674, 3.07, 18.516], [3.589, 6.402, 17.333], [0.95, 8.754, 13.208], [8.764, 8.351, 19.319], [3.665, 0.26, 21.303], [8.8, 5.623, 19.385], [8.678, 2.629, 11.714], [6.778, 4.236, 13.17], [8.312, 4.324, 12.509], [1.556, 4.098, 13.891], [1.859, 6.895, 17.451], [3.824, 9.272, 17.403], [0.756, 5.749, 16.849], [6.601, 3.919, 16.079], [4.797, 1.661, 15.849], [6.13, 2.501, 16.848], [6.236, 10.351, 14.639], [9.193, 0.872, 14.777], [3.536, 4.408, 19.297], [7.521, 1.461, 16.892], [3.646, 10.141, 14.424], [1.468, 8.167, 18.697], [2.046, 9.145, 14.479], [8.663, 0.374, 19.265], [2.221, 6.854, 12.253], [5.328, 0.316, 19.305], [8.433, 6.07, 11.772], [1.726, 5.791, 19.214], [1.814, 1.726, 20.748], [0.104, 5.576, 21.296], [7.08, 0.272, 21.311], [9.442, 4.396, 13.776], [0.644, 2.737, 14.753]]}, "structure_after_r2SCAN": {"cell_angstrom": [10.5, 10.5, 30.0], "elements": "O O O O O O O O O Si O O Si Si O Si Si Si O O O O O O O Si O O O O O Si O O O O O O O O O O Si Si Si O Si O O O Si O O O Si Si O O Si Si Si O Si O Si Si O O Si O Si Si O Hf O O Hf Hf Hf O O Hf Hf O O O O Hf O O O O Hf Hf Hf Hf Hf O O O O Hf Hf O O O Hf O Hf O O O Hf Hf O O Hf O O Hf O Hf O O O Hf Hf O O O O O O Hf O O O O O O O O O O O O O O Mo Mo Mo O O O O Mo O O Gd O O O Mo O Mo O O O Gd O O O O", "tags": "01101110110101000101001000100111001000011100110111111101000100000100111121112212122111121122111111222112222212221121222222121221111122122212111111111111111111111111111111111", "positions_angstrom": [[2.528, 2.356, 7.561], [2.707, 7.964, 10.749], [9.487, 0.4, 10.269], [9.384, 2.866, 5.288], [4.966, 1.995, 10.482], [1.673, 3.437, 12.216], [2.754, 1.098, 11.569], [5.701, 1.542, 7.946], [4.804, 1.707, 13.147], [2.441, 8.603, 9.293], [9.777, 0.232, 5.558], [3.318, 5.532, 11.829], [1.121, 2.605, 8.335], [8.259, 1.33, 10.791], [4.651, 5.591, 5.018], [5.046, 5.304, 8.172], [5.757, 1.38, 6.333], [10.044, 9.578, 9.512], [10.267, 6.33, 7.373], [7.288, 0.269, 11.536], [6.161, 8.542, 7.676], [0.676, 4.146, 8.178], [1.287, 5.866, 13.72], [8.3, 8.687, 6.006], [2.06, 7.514, 8.159], [2.782, 2.344, 5.942], [1.829, 8.043, 15.677], [6.246, 7.569, 5.233], [6.214, 5.723, 7.141], [9.551, 8.165, 10.19], [1.188, 9.64, 9.43], [9.687, 6.62, 10.714], [2.756, 3.814, 5.254], [6.211, 10.37, 5.859], [7.456, 2.113, 9.616], [10.495, 1.789, 7.493], [9.468, 9.701, 8.012], [2.093, 6.323, 5.849], [4.251, 1.66, 5.72], [3.928, 9.143, 8.896], [1.097, 2.229, 9.924], [6.275, 8.589, 10.214], [6.706, 8.83, 6.179], [8.045, 3.649, 5.874], [0.104, 1.294, 14.177], [5.706, 7.923, 15.309], [3.29, 5.213, 5.837], [6.63, 8.515, 12.816], [0.363, 1.281, 12.538], [4.855, 6.647, 9.076], [4.356, 1.132, 11.693], [5.589, 4.019, 9.003], [4.805, 10.086, 11.655], [0.68, 6.382, 11.244], [1.117, 7.121, 6.888], [4.862, 0.765, 14.479], [1.428, 1.684, 5.293], [7.371, 4.934, 5.046], [9.78, 4.975, 8.14], [1.413, 1.968, 11.499], [6.162, 5.963, 5.535], [6.855, 2.518, 5.898], [9.676, 9.382, 6.441], [8.59, 4.231, 7.314], [10.389, 1.69, 5.862], [5.294, 8.224, 8.981], [3.717, 4.89, 7.367], [0.492, 8.458, 6.196], [6.3, 9.466, 11.569], [9.31, 5.48, 9.585], [5.91, 2.448, 9.257], [6.714, 8.806, 14.42], [3.581, 9.295, 24.954], [5.351, 7.085, 20.813], [1.611, 3.467, 19.05], [3.182, 4.073, 14.586], [1.832, 2.895, 24.523], [1.832, 8.144, 24.521], [10.486, 4.434, 19.651], [7.083, 6.854, 24.89], [3.895, 3.003, 20.522], [3.581, 5.48, 23.423], [5.332, 8.143, 24.522], [6.956, 3.024, 20.864], [8.824, 3.346, 19.181], [7.079, 5.723, 21.31], [8.209, 8.823, 14.993], [0.085, 0.23, 23.422], [3.288, 7.733, 13.435], [1.097, 0.13, 14.785], [0.079, 4.045, 24.947], [5.33, 9.61, 23.134], [5.254, 8.171, 17.229], [5.347, 1.753, 20.888], [7.116, 9.716, 19.568], [10.4, 9.852, 19.252], [8.459, 10.34, 16.269], [5.405, 8.469, 19.271], [0.082, 6.856, 24.89], [3.583, 1.605, 24.896], [1.832, 4.359, 23.132], [7.204, 4.588, 19.628], [3.693, 9.886, 19.403], [8.834, 9.614, 23.13], [1.834, 1.632, 22.942], [8.835, 6.885, 22.935], [8.832, 2.893, 24.516], [0.083, 9.297, 24.947], [8.803, 1.881, 20.779], [7.079, 4.044, 24.943], [5.328, 1.631, 22.936], [7.083, 1.604, 24.886], [8.886, 7.231, 20.81], [1.804, 7.1, 20.916], [5.332, 6.882, 22.938], [7.066, 8.237, 21.069], [5.33, 2.894, 24.517], [8.831, 4.362, 23.128], [8.837, 1.634, 22.934], [0.081, 5.479, 23.421], [1.834, 6.881, 22.938], [7.082, 0.227, 23.421], [10.404, 0.492, 21.121], [3.582, 4.046, 24.949], [10.432, 3.107, 21.095], [7.081, 5.479, 23.421], [3.582, 0.228, 23.427], [6.913, 9.431, 17.429], [0.239, 8.3, 20.767], [3.593, 5.788, 21.218], [3.38, 8.267, 20.592], [1.855, 0.149, 19.242], [1.835, 9.608, 23.13], [8.833, 8.146, 24.518], [5.6, 5.852, 19.235], [3.582, 6.854, 24.893], [0.082, 1.604, 24.893], [5.329, 4.36, 23.127], [10.035, 10.124, 17.264], [7.082, 9.295, 24.946], [5.736, 3.437, 18.305], [3.626, 6.615, 17.36], [1.062, 8.699, 12.997], [8.775, 8.568, 19.308], [3.712, 0.437, 21.276], [8.822, 5.835, 19.367], [8.748, 2.651, 11.65], [6.838, 4.247, 13.063], [8.403, 4.334, 12.481], [1.641, 4.131, 13.926], [1.811, 6.936, 17.371], [3.85, 9.422, 17.412], [0.851, 5.69, 16.689], [6.663, 4.044, 15.779], [4.827, 1.772, 15.773], [6.16, 2.724, 16.69], [6.236, 10.417, 14.586], [9.144, 1.022, 14.69], [3.583, 4.627, 19.185], [7.535, 1.671, 16.83], [3.634, 10.213, 14.384], [1.009, 8.258, 18.208], [2.078, 9.148, 14.334], [8.651, 0.594, 19.244], [2.334, 6.85, 12.177], [5.383, 0.574, 19.26], [8.599, 6.106, 11.827], [1.715, 6.024, 19.168], [1.834, 1.889, 20.685], [0.119, 5.762, 21.284], [7.096, 0.468, 21.298], [9.463, 4.308, 13.816], [0.779, 2.706, 14.734]]}, "run_times": ["melt and quench of 2 cells with the learned potential PET-MAD, 64 runs (173 atoms): 2,677 to 6,083 s each on 4 vCPUs (AMD EPYC, Intel Xeon).", "r²SCAN relaxation in VASP, 128 runs (173 atoms): 1,698 to 10,120 s each on 16 vCPUs (AMD EPYC, Intel Xeon).", "HSE06 single point in VASP, 4 runs (173 atoms): 1,449 to 2,208 s each on 16 vCPUs (AMD EPYC, Intel Xeon)."]}